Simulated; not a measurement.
{"formula": "SrLuCuSe3", "space_group": "Cmcm", "property": "relaxed structure and formation energy", "method": {"name": "r²SCAN", "program": "dft", "known_error": "On compounds other than oxides and halides in our tests, it missed measured formation enthalpies by 0.06 eV per atom and volumes by 1.6% on average. Its competing phases and elements may have used any of our builds. Put on one zero, their energies agreed within 0.13 meV per atom in nine of ten, but about one magnetic run in fifty ended in another state."}, "notes": ["A learned potential took the relaxation's first steps, and DFT finished it. No distortion of lower symmetry was looked for, except any that an order of spins or orbitals brings, so the crystal may be unstable against one.", "The hull is built from a list of measured and predicted phases of these elements, in the same method. Most of those were relaxed by a learned potential and then loosely by DFT, which in a few left the potential's cell as it was.", "In our tests the cohesive energies of 22 transition metals missed by 0.4 eV per atom on average, and a compound carries its elements' errors in proportion.", "A label such as Se1 counts that element's sites, in the structure's order.", "r²SCAN puts Cu's and Ag's filled d levels too high, so such a compound's gap is typically 0.6 to 1.1 eV too narrow, and can close."], "values": {"formation_energy_eV_per_atom": -1.752, "energy_above_hull_meV_per_atom": 0, "cohesive_energy_eV_per_atom": 4.69, "band_gap_eV": 1.37, "gap_is_direct": false, "least_direct_gap_eV": 1.58, "density_g_per_cm3": 6.56, "volume_Å3_per_atom": 23.77, "magnetic_order": "none", "dimensions_of_bonding": 3, "is_polar": false, "nearest_neighbours_Å": {"Cu–Se": 2.44, "Lu–Se": 2.81, "Sr–Se": 3.11}, "neighbours": {"Sr": "8 Se (2 at 3.11, 4 at 3.19 and 2 at 3.61 Å) and 2 Cu at 3.60 Å", "Lu": "6 Se (2 at 2.81 and 4 at 2.82 Å) [LuSe₆ octahedron]", "Cu": "4 Se (2 at 2.44 and 2 at 2.48 Å) [CuSe₄ tetrahedron]", "Se1": "2 Cu at 2.48 Å (109° apart), 2 Lu at 2.81 Å and 2 Sr at 3.11 Å", "Se2": "1 Cu at 2.44 Å, 2 Lu at 2.82 Å and 3 Sr (2 at 3.19 and 1 at 3.61 Å)"}, "shortest_distances_of_other_pairs_Å": {"Lu–Cu": 3.32}, "lowest_mixture_of_other_formulas": [{"formula": "SrLu2Se4", "space_group": "Pnma", "share_of_atoms": 0.583, "formation_energy_eV_per_atom": -2.203, "structure_is_from": "the Materials Project"}, {"formula": "Cu3Se2", "space_group": "P-42_1m", "share_of_atoms": 0.208, "formation_energy_eV_per_atom": -0.191, "structure_is_from": "the Materials Project"}, {"formula": "SrSe", "space_group": "Fm-3m", "share_of_atoms": 0.167, "formation_energy_eV_per_atom": -2.376, "structure_is_from": "the Materials Project"}, {"formula": "Cu", "share_of_atoms": 0.042}], "energy_above_that_mixture_meV_per_atom": -31}, "structure": {"cell": {"a": 4.045, "b": 13.523, "c": 10.428}, "sites": [["Sr", "4c", 0, 0.2486, 0.25], ["Lu", "4a", 0, 0, 0], ["Cu", "4c", 0, 0.5288, 0.25], ["Se", "4c", 0, 0.923, 0.25], ["Se", "8f", 0, 0.3633, 0.563]], "relaxed_in": "r²SCAN", "before_relaxation": {"source": "a calculated one from the Materials Project", "space_group": "Cmcm", "cell": {"a": 4.059, "b": 13.548, "c": 10.446}, "sites": [["Sr", "4c", 0, 0.2487, 0.25], ["Lu", "4a", 0, 0, 0], ["Cu", "4c", 0, 0.5292, 0.25], ["Se", "4c", 0, 0.9226, 0.25], ["Se", "8f", 0, 0.3622, 0.5615]]}}, "notes_on_the_results": {"notes": ["Through its 8 Se, Sr shares faces with 2 Sr, edges with 4 Sr, 6 Lu and 3 Cu, and corners with 4 Lu and 4 Cu. Through its 6 Se, Lu shares edges with 6 Sr, 2 Lu and 4 Cu, and corners with 4 Sr and 2 Lu (Lu–Se–Lu 136°). Through its 4 Se, Cu shares edges with 3 Sr and 4 Lu, and corners with 4 Sr and 2 Cu (Cu–Se–Cu 109°).", "The formation energy is relative to fcc Sr (ferromagnetic in r²SCAN, unlike the real metal; the moments lower that metal by about 8 meV per Sr atom), hcp Lu (ferromagnetic in r²SCAN, unlike the real metal; the moments lower that metal by about 25 meV per Lu atom), fcc Cu and trigonal Se.", "Another structure of this formula, one built by analogy with a form of SrGdCuSe₃, in space group Pnma, is level with the crystal, and has nearly the same volume.", "The relaxed crystal is itself among the listed phases, one from the Materials Project, and the Materials Project or the COD lists a sample in its space group.", "No moments survive from a start with parallel spins.", "The band gap is indirect, from Γ to the zone-boundary point k = (0, 1, 0). The least direct gap lies at the zone-boundary point k = (0, 1, 0). Here k is in the reciprocal axes of the conventional cell."]}, "run_times": {"relaxation_and_ground_state": ["r²SCAN single point, 2 runs (12 atoms): 22 s (48 k-points, spin-polarised) and 29 s (144 k-points) on 4 vCPUs (AMD EPYC).", "r²SCAN relaxation (12 atoms, 48 k-points, 5 steps): 24 s on 4 vCPUs (AMD EPYC).", "r²SCAN single point with band energies (12 atoms, 48 k-points, bands at 66 k-points): 16 s on 16 vCPUs (AMD EPYC).", "r²SCAN single point with band energies (12 atoms, 48 k-points, bands at 24 k-points): 15 s on 4 vCPUs (AMD EPYC).", "Together these used 10 vCPU-minutes."]}}